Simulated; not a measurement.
{"formula": "Sr5Bi2OS", "space_group": "P4/mmm", "property": "Seebeck coefficient against doping and temperature", "of": {"carriers": "electrons"}, "method": {"name": "Boltzmann equation at a constant relaxation time, on HSE06's bands with spin–orbit coupling", "program": "The DFT code and BoltzTraP2 26.3.1", "known_error": "In our tests on 16 doped crystals with gaps under 1 eV in r²SCAN, it missed 66 measured coefficients by 20 μV/K in the median, and nine in ten by under 70. Our tests had bands that were fitted to HSE06's levels at fewer k-points. Our checks add no k-points between the lines that a note describes, so a value can occasionally be off by several times what they show, above all where many bands cross near an edge, as in a supercell."}, "notes": ["Each mass is that of one parabolic band with as many electrons and the same conductivity or Seebeck coefficient.", "The values without an axis are for grains of all orientations side by side.", "While one sign of carrier conducts, the coefficient depends on how the relaxation time changes with energy, and not on its length. The second set of values has scattering in proportion to the density of states, which in doped crystals missed measurements by more, nearly always falling short, and sometimes had the wrong sign.", "Doping only moves the Fermi level in the static crystal's bands, which is crude at 10²¹ per cm³. Phonon drag and polarons are left out, and whether the crystal can be so doped or so heated isn't calculated.", "The remaining notes are on the crystal's structure and ground state.", "Without spin–orbit coupling, the gap in r²SCAN+rVV10 of a compound of Pb, Bi or Po can be far wider than the real one, as it is in PbTe and Bi₂Te₃.", "With spin–orbit coupling a gap in r²SCAN+rVV10 is usually too narrow, so it needn't be nearer the real one than the gap without."], "caution": "Some of these results are doubtful; see the notes after them.", "structure": {"cell": {"a": 4.886, "c": 11.716}, "sites": [["Sr", "1a", 0, 0, 0], ["Sr", "2e", 0, 0.5, 0.5], ["Sr", "2h", 0.5, 0.5, 0.2458], ["Bi", "2g", 0, 0, 0.2895], ["O", "1d", 0.5, 0.5, 0.5], ["S", "1c", 0.5, 0.5, 0]], "relaxed_in": "r²SCAN+rVV10", "starting_structure": "a calculated one from the Alexandria database"}, "values": {"net_doping_per_cm3": [1e+18, 1e+19, 1e+20, 1e+21], "seebeck_coefficient_microvolt_per_K": {"300 K": [-383, -197, -66, -35], "600 K": [-484, -290, -126, -64], "900 K": [-534, -356, -181, -89]}, "seebeck_coefficient_with_scattering_by_density_of_states_microvolt_per_K": {"300 K": [-320, -142, -28, 2], "600 K": [-415, -223, -64, 9], "900 K": [-437, -276, -100, 4]}, "seebeck_coefficient_by_axis_microvolt_per_K": {"a": {"300 K": [-377, -192, -64, -36], "600 K": [-479, -286, -125, -68], "900 K": [-526, -355, -182, -97]}, "c": {"300 K": [-404, -212, -71, -31], "600 K": [-496, -301, -129, -50], "900 K": [-555, -360, -179, -66]}}, "conductivity_over_relaxation_time_1e18_per_ohm_m_s": {"300 K": [0.1, 1.0, 8.3, 48], "600 K": [0.09, 0.88, 7.7, 47], "900 K": [0.08, 0.77, 6.9, 45]}, "conductivity_over_relaxation_time_by_axis_1e18_per_ohm_m_s": {"a": {"300 K": [0.12, 1.1, 8.8, 52], "600 K": [0.099, 0.97, 8.2, 51], "900 K": [0.087, 0.83, 7.4, 50]}, "c": {"300 K": [0.072, 0.75, 7.2, 41], "600 K": [0.071, 0.71, 6.6, 38], "900 K": [0.065, 0.64, 5.9, 35]}}, "undoped_seebeck_coefficient_microvolt_per_K": {"600 K": 155, "900 K": 89}, "undoped_seebeck_coefficient_with_scattering_by_density_of_states_microvolt_per_K": {"600 K": 417, "900 K": 298}, "undoped_seebeck_coefficient_by_axis_microvolt_per_K": {"a": {"600 K": 285, "900 K": 190}, "c": {"600 K": -801, "900 K": -624}}, "undoped_conductivity_over_relaxation_time_1e18_per_ohm_m_s": {"600 K": 0.00055, "900 K": 0.018}, "undoped_conductivity_over_relaxation_time_by_axis_1e18_per_ohm_m_s": {"a": {"600 K": 0.00072, "900 K": 0.024}, "c": {"600 K": 0.0002, "900 K": 0.0068}}, "undoped_carriers_of_each_sign_per_cm3": {"600 K": 2400000000000000.0, "900 K": 9.5e+16}, "fermi_level_above_the_conduction_band_bottom_eV": {"300 K": [-0.05, 0.02, 0.16, 0.48], "600 K": [-0.16, -0.03, 0.14, 0.46], "900 K": [-0.3, -0.11, 0.1, 0.44]}, "conductivity_mass_in_electron_masses": {"300 K": [0.27, 0.28, 0.34, 0.58], "600 K": [0.31, 0.32, 0.37, 0.6], "900 K": [0.36, 0.37, 0.41, 0.63]}, "seebeck_mass_in_electron_masses": {"300 K": [0.42, 0.43, 0.49, 1.2], "600 K": [0.46, 0.47, 0.52, 1.1], "900 K": [0.53, 0.53, 0.59, 1.0]}, "highest_power_factor_over_relaxation_time_1e10_W_per_m_K2_s": {"300 K": 5.8, "600 K": 19, "900 K": 36}, "doping_at_that_power_factor_per_cm3": {"300 K": 1e+21, "600 K": 1e+21, "900 K": 1e+21}, "seebeck_coefficient_at_that_power_factor_microvolt_per_K": {"300 K": -35, "600 K": -64, "900 K": -89}, "with_a_coefficient_of_at_least_100_microvolt_per_K": {"highest_power_factor_over_relaxation_time_1e10_W_per_m_K2_s": {"300 K": 4.3, "600 K": 12, "900 K": 33}, "doping_at_that_power_factor_per_cm3": {"300 K": 2e+19, "600 K": 1e+20, "900 K": 7e+20}, "seebeck_coefficient_at_that_power_factor_microvolt_per_K": {"300 K": -136, "600 K": -124, "900 K": -100}}, "gap_of_these_bands_eV": 0.9}, "ground_state": {"method": "r²SCAN+rVV10", "program": "dft", "energy_above_hull_meV_per_atom": 76, "magnetic_order": "none"}, "notes_on_the_results": {"notes": ["HSE06's levels were calculated at every k-point. A rough fit to them, from r²SCAN's bands, served only to choose the first of those k-points.", "The bands have a gap of 0.90 eV, against a gap of 0.71 eV in r²SCAN with spin–orbit coupling.", "Within 0.3 eV of their bottom, the conduction bands have minima at Γ (one valley, shared by 2 bands).", "The sums count the calculated bands' states within 1.2 eV of the band edges, with BoltzTraP2's limit on the Fermi function's argument (fd._FD_XMAX) set to 60. For the second set, our script finds the mean squared velocity at each energy in bins of 0.005 meV, on up to eight randomly shifted k-meshes.", "BoltzTraP2 interpolated the bands from 294 k-points that symmetry leaves distinct, and misses further points near the edges by about 1 meV. The crystal's lattice planes lie up to 11.7 Å apart, so each k-point near a band edge was put on a line of 16 across the zone, at right angles to those planes. As a check, the sums were repeated with lines of half as many, and with a Fourier series that is smoother from one line to the next, each time with other random shifts. That changes the given tables of Seebeck coefficients and conductivities by 3% or less, with a coefficient's size taken as at least 86 μV/K and at most 500.", "The undoped crystal's own electrons and holes change the coefficient by 10 μV/K or more up to 10¹⁸ per cm³ at 900 K, and the second set's often at heavier doping and lower temperature too. Those values hang on the gap, and on giving electrons and holes the same relaxation time.", "The undoped values hang on the gap, and the coefficient above all on the assumption that electrons and holes have the same relaxation time. At 600 and 900 K they hold only for a perfect crystal, since a real one's defects can outnumber so few carriers. At 300 K so few carriers cross the gap that they aren't given.", "The highest power factor is sought among the dopings of 10¹⁷ to 10²¹ per cm³ that give the coefficient the carriers' own sign, and leave the Fermi level within 0.5 eV of the gap. At 300, 600 and 900 K it is still rising at one of those limits. At 300, 600 and 900 K its coefficient is under 100 μV/K in size, so the carriers' own conduction of heat would leave a poor thermoelectric."]}, "run_times": {"this_property": ["r²SCAN single point, 2 runs (9 atoms): 7 s (32 k-points) and 11 s (128 k-points) on 4 vCPUs (AMD EPYC).", "r²SCAN single point with band energies, 2 runs (9 atoms, 32 k-points): 8 s (bands at 7 k-points) and 16 s (bands at 46 k-points) on 4 vCPUs (AMD EPYC).", "r²SCAN+SOC single point with band energies, 4 runs (9 atoms, 32 k-points): from 16 s (bands at 24 k-points) to 26 s (bands at 40 k-points) on 16 vCPUs (Intel Xeon), summing to 79 s.", "r²SCAN+SOC single point with band energies, 3 runs (9 atoms, 32 k-points): from 32 s (bands at 6 k-points) to 46 s (bands at 8 k-points) on 4 vCPUs (Intel Xeon), summing to 2.0 min.", "Gaussian-process model of a hybrid's correction to the bands, 4 runs: 1 to 3 s each on 4 vCPUs (Intel Xeon), summing to 8 s.", "HSE06+SOC single point with band energies, 3 runs (9 atoms, 16 k-points, light settings): from 61 s (bands at 20 k-points) to 2.2 min (bands at 16 k-points) on 16 vCPUs, summing to 5.4 min.", "HSE06+SOC single point with band energies, 2 runs (9 atoms, 16 k-points, light settings): 29 min (bands at 136 k-points) and 42 min (bands at 185 k-points) on 16 vCPUs (Intel Xeon).", "BoltzTraP2, band interpolation and Boltzmann transport, 3 runs (9 atoms, 8 bands): from 11 s (294 irreducible k-points) to 17 s (197 irreducible k-points) on 4 vCPUs (AMD EPYC), summing to 44 s.", "BoltzTraP2, band interpolation and search for valleys (9 atoms, 8 bands, 108 irreducible k-points): 4 s on 4 vCPUs (AMD EPYC).", "Together these used 21 vCPU-hours."]}}